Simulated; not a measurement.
{"formula": "KN5", "space_group": "Pnma", "property": "phonon spectrum", "method": {"name": "harmonic phonons by finite displacements in r²SCAN", "program": "The DFT code for the forces and phonopy 4.13 for the interpolation, with our own scripts for the force constants and sums", "known_error": "In our tests of r²SCAN on insulators without moments, the highest optical frequency at Γ, without any longitudinal shift, was typically 1.3% from the measured one (91 crystals) and the entropy at 298 K 1.2% (62), with nine in ten within about 6 and 4%, but one soft polar mode was 30% too low."}, "notes": ["The force constants are from frozen waves at 8 distinct wavevectors, on a superlattice that is at least 12 Å across.", "The LO–TO splitting is from Born charges and ε∞ found by perturbation theory with r²SCAN.", "The sums over the modes are given whether or not the crystal survives to each temperature, and leave out anharmonicity and thermal expansion.", "An instability between the calculated wavevectors could be missed, as could a weak one to a uniform strain.", "The Debye temperature is that of a Debye spectrum with the same mean frequency, and can lie far from the usual one, which rests on the sound waves.", "The dispersion's lines are in the reciprocal axes of the conventional cell, and run from Γ up to the wave that doubles the primitive cell. A point with * is interpolated, which is least sure for the lowest branches, and can make a real mode imaginary. At ζ = 0 the longitudinal modes have their shift for that direction.", "Wavevectors q are in the reciprocal axes of the conventional cell.", "The remaining notes are on the crystal's structure and ground state.", "One of its competing phases is an azide, and r²SCAN makes azides too stable beside N₂. So an azide can seem stable though the real one would release energy by giving off N₂.", "The gap in r²SCAN is typically 20 to 30% too narrow, by our tests."], "structure": {"cell": {"a": 7.902, "b": 6.351, "c": 7.333}, "sites": [["K", "4c", 0.0684, 0.25, 0.1545], ["N", "4c", 0.2254, 0.25, 0.5251], ["N", "8d", 0.0935, 0.1462, 0.7622], ["N", "8d", 0.1752, 0.0818, 0.6162]], "relaxed_in": "r²SCAN", "starting_structure": "a measured one from the Crystallography Open Database"}, "values": {"has_imaginary_modes": false, "highest_frequency_cm-1": 1259, "optical_frequencies_at_gamma_cm-1": [49, 53, 64, 68, 69, 72, 73, 77, 85, 86, 90, 92, 95, 97, 105, 112, 113, 113, 116, 122, 123, 124, 131, 134, 135, 137, 137, 137, 144, 147, 151, 157, 166, 781, 782, 782, 782, 782, 783, 783, 784, 1015, 1016, 1016, 1017, 1027, 1027, 1027, 1029, 1126, 1127, 1128, 1129, 1130, 1130, 1132, 1133, 1208, 1208, 1209, 1209, 1248, 1248, 1248, 1249, 1255, 1256, 1256, 1259], "frequencies_at_zone_boundary_cm-1": {"q = (0, 0, 1/2)": [36, 36, 45, 45, 71, 71, 74, 74, 76, 76, 81, 81, 84, 84, 98, 98, 100, 100, 105, 105, 114, 114, 122, 122, 133, 133, 136, 136, 139, 139, 140, 140, 155, 155, 162, 162, 781, 781, 782, 782, 782, 782, 783, 783, 1015, 1015, 1017, 1017, 1027, 1027, 1029, 1029, 1127, 1127, 1129, 1129, 1131, 1131, 1132, 1132, 1208, 1208, 1209, 1209, 1248, 1248, 1250, 1250, 1255, 1255, 1258, 1258], "q = (1/2, 0, 0)": [36, 36, 40, 40, 60, 60, 75, 75, 76, 76, 78, 78, 81, 81, 84, 84, 100, 100, 110, 110, 114, 114, 126, 126, 129, 129, 135, 135, 139, 139, 149, 149, 156, 156, 166, 166, 781, 781, 782, 782, 782, 782, 783, 783, 1015, 1015, 1017, 1017, 1026, 1026, 1029, 1029, 1127, 1127, 1129, 1129, 1130, 1130, 1132, 1132, 1208, 1208, 1209, 1209, 1248, 1248, 1248, 1248, 1256, 1256, 1258, 1258], "q = (0, 1/2, 0)": [40, 40, 45, 45, 62, 62, 75, 75, 84, 84, 86, 86, 94, 94, 95, 95, 110, 110, 113, 113, 119, 119, 125, 125, 127, 127, 130, 130, 136, 136, 145, 145, 148, 148, 159, 159, 781, 781, 782, 782, 782, 782, 784, 784, 1016, 1016, 1018, 1018, 1027, 1027, 1027, 1027, 1127, 1127, 1128, 1128, 1131, 1131, 1132, 1132, 1208, 1208, 1209, 1209, 1247, 1247, 1248, 1248, 1256, 1256, 1259, 1259], "q = (1/2, 0, 1/2)": [42, 42, 42, 42, 60, 60, 70, 70, 78, 78, 89, 89, 90, 90, 90, 90, 104, 104, 111, 111, 117, 117, 119, 119, 125, 125, 134, 134, 138, 138, 152, 152, 153, 153, 155, 155, 781, 781, 782, 782, 782, 782, 783, 783, 1016, 1016, 1016, 1016, 1027, 1027, 1029, 1029, 1128, 1128, 1128, 1128, 1131, 1131, 1132, 1132, 1209, 1209, 1209, 1209, 1248, 1248, 1249, 1249, 1256, 1256, 1258, 1258], "q = (1/2, 1/2, 0)": [51, 51, 51, 51, 69, 69, 69, 69, 85, 85, 85, 85, 97, 97, 97, 97, 113, 113, 113, 113, 119, 119, 119, 119, 124, 124, 124, 124, 140, 140, 140, 140, 154, 154, 154, 154, 782, 782, 782, 782, 783, 783, 783, 783, 1017, 1017, 1017, 1017, 1027, 1027, 1027, 1027, 1127, 1127, 1127, 1127, 1132, 1132, 1132, 1132, 1209, 1209, 1209, 1209, 1248, 1248, 1248, 1248, 1257, 1257, 1257, 1257], "q = (0, 1/2, 1/2)": [57, 57, 73, 73, 74, 74, 81, 81, 81, 81, 85, 85, 85, 85, 89, 89, 98, 98, 106, 106, 118, 118, 121, 121, 125, 125, 131, 131, 139, 139, 145, 145, 149, 149, 163, 163, 781, 781, 782, 782, 782, 782, 783, 783, 1016, 1016, 1018, 1018, 1027, 1027, 1028, 1028, 1127, 1127, 1128, 1128, 1131, 1131, 1133, 1133, 1208, 1208, 1209, 1209, 1247, 1247, 1248, 1248, 1256, 1256, 1259, 1259], "q = (1/2, 1/2, 1/2)": [68, 68, 68, 68, 77, 77, 77, 77, 82, 82, 82, 82, 90, 90, 90, 90, 105, 105, 105, 105, 119, 119, 119, 119, 129, 129, 129, 129, 139, 139, 139, 139, 154, 154, 154, 154, 782, 782, 782, 782, 783, 783, 783, 783, 1017, 1017, 1017, 1017, 1027, 1027, 1027, 1027, 1127, 1127, 1127, 1127, 1132, 1132, 1132, 1132, 1209, 1209, 1209, 1209, 1248, 1248, 1248, 1248, 1257, 1257, 1257, 1257]}, "dispersion_cm-1": {"(ζ, 0, 0)": {"ζ = 0": [0, 0, 0, 49, 53, 64, 68, 69, 72, 73, 77, 85, 86, 89, 92, 95, 97, 105, 112, 113, 113, 116, 123, 124, 131, 134, 135, 137, 137, 137, 144, 147, 151, 157, 166, 170, 781, 782, 782, 782, 782, 783, 783, 784, 1015, 1016, 1016, 1017, 1027, 1027, 1027, 1029, 1127, 1127, 1128, 1129, 1130, 1130, 1132, 1133, 1208, 1208, 1209, 1209, 1248, 1248, 1249, 1249, 1255, 1256, 1256, 1259], "ζ = 1/4*": [19, 21, 33, 46, 51, 67, 69, 72, 73, 74, 80, 82, 84, 84, 89, 90, 95, 107, 107, 114, 115, 119, 120, 125, 126, 134, 135, 136, 138, 140, 143, 148, 155, 159, 163, 169, 781, 781, 782, 782, 782, 782, 783, 784, 1015, 1016, 1016, 1017, 1026, 1027, 1028, 1029, 1127, 1127, 1128, 1129, 1130, 1130, 1132, 1133, 1208, 1208, 1209, 1209, 1248, 1248, 1248, 1249, 1255, 1256, 1257, 1259], "ζ = 1/2": [36, 36, 40, 40, 60, 60, 75, 75, 76, 76, 78, 78, 81, 81, 84, 84, 100, 100, 110, 110, 114, 114, 126, 126, 129, 129, 135, 135, 139, 139, 149, 149, 156, 156, 166, 166, 781, 781, 782, 782, 782, 782, 783, 783, 1015, 1015, 1017, 1017, 1026, 1026, 1029, 1029, 1127, 1127, 1129, 1129, 1130, 1130, 1132, 1132, 1208, 1208, 1209, 1209, 1248, 1248, 1248, 1248, 1256, 1256, 1258, 1258]}, "(0, ζ, 0)": {"ζ = 0": [0, 0, 0, 49, 53, 64, 69, 69, 72, 73, 77, 85, 86, 89, 95, 95, 97, 105, 112, 113, 113, 116, 122, 123, 124, 131, 134, 135, 137, 137, 137, 144, 147, 151, 166, 196, 781, 782, 782, 782, 782, 783, 783, 784, 1015, 1016, 1016, 1017, 1027, 1027, 1027, 1029, 1127, 1127, 1128, 1129, 1130, 1130, 1132, 1133, 1208, 1208, 1209, 1209, 1248, 1248, 1248, 1249, 1255, 1256, 1259, 1259], "ζ = 1/4*": [23, 25, 49, 58, 60, 64, 65, 66, 77, 83, 84, 86, 88, 90, 97, 98, 99, 107, 109, 109, 112, 117, 122, 123, 127, 128, 130, 135, 137, 139, 141, 145, 147, 150, 158, 185, 781, 782, 782, 782, 782, 782, 783, 784, 1015, 1016, 1017, 1018, 1027, 1027, 1027, 1028, 1126, 1127, 1128, 1129, 1130, 1131, 1132, 1133, 1208, 1209, 1209, 1209, 1248, 1248, 1248, 1248, 1255, 1256, 1259, 1259], "ζ = 1/2": [40, 40, 45, 45, 62, 62, 75, 75, 84, 84, 86, 86, 94, 94, 95, 95, 110, 110, 113, 113, 119, 119, 125, 125, 127, 127, 130, 130, 136, 136, 145, 145, 148, 148, 159, 159, 781, 781, 782, 782, 782, 782, 784, 784, 1016, 1016, 1018, 1018, 1027, 1027, 1027, 1027, 1127, 1127, 1128, 1128, 1131, 1131, 1132, 1132, 1208, 1208, 1209, 1209, 1247, 1247, 1248, 1248, 1256, 1256, 1259, 1259]}, "(0, 0, ζ)": {"ζ = 0": [0, 0, 0, 49, 53, 64, 68, 69, 72, 73, 77, 85, 86, 90, 92, 95, 97, 105, 113, 113, 113, 116, 122, 123, 124, 134, 135, 137, 137, 137, 144, 147, 150, 157, 166, 178, 781, 782, 782, 782, 782, 783, 783, 784, 1015, 1016, 1016, 1017, 1027, 1027, 1027, 1029, 1127, 1127, 1128, 1129, 1130, 1130, 1132, 1133, 1208, 1208, 1209, 1209, 1248, 1248, 1249, 1250, 1255, 1256, 1256, 1259], "ζ = 1/4*": [18, 22, 46, 48, 61, 63, 68, 71, 71, 74, 76, 87, 87, 91, 92, 96, 96, 105, 107, 111, 111, 119, 123, 124, 129, 129, 133, 135, 137, 137, 145, 147, 148, 158, 164, 171, 781, 781, 782, 782, 782, 783, 783, 784, 1015, 1016, 1016, 1017, 1027, 1027, 1028, 1029, 1127, 1128, 1128, 1130, 1130, 1131, 1132, 1132, 1208, 1209, 1209, 1209, 1248, 1248, 1249, 1250, 1255, 1256, 1257, 1259], "ζ = 1/2": [36, 36, 45, 45, 71, 71, 74, 74, 76, 76, 81, 81, 84, 84, 98, 98, 100, 100, 105, 105, 114, 114, 122, 122, 133, 133, 136, 136, 139, 139, 140, 140, 155, 155, 162, 162, 781, 781, 782, 782, 782, 782, 783, 783, 1015, 1015, 1017, 1017, 1027, 1027, 1029, 1029, 1127, 1127, 1129, 1129, 1131, 1131, 1132, 1132, 1208, 1208, 1209, 1209, 1248, 1248, 1250, 1250, 1255, 1255, 1258, 1258]}}, "density_of_states": {"bin_width_cm-1": 100, "percent_of_modes": [23, 27, 0, 0, 0, 0, 0, 11, 0, 0, 11, 11, 17]}, "mean_frequency_cm-1": 585, "mean_frequency_by_element_cm-1": {"K": 115, "N": 679}, "debye_temperature_of_the_mean_frequency_K": 1122, "widest_gap_cm-1": 585, "branch_groups": [{"branches": 36, "range_cm-1": [0, 196], "kinetic_energy_percent": {"N": 67, "K": 33}}, {"branches": 8, "range_cm-1": [781, 784], "kinetic_energy_percent": {"N": 100}}, {"branches": 4, "range_cm-1": [1015, 1018], "kinetic_energy_percent": {"N": 100}}, {"branches": 4, "range_cm-1": [1026, 1029], "kinetic_energy_percent": {"N": 100}}, {"branches": 8, "range_cm-1": [1126, 1133], "kinetic_energy_percent": {"N": 100}}, {"branches": 4, "range_cm-1": [1208, 1209], "kinetic_energy_percent": {"N": 100}}, {"branches": 8, "range_cm-1": [1247, 1259], "kinetic_energy_percent": {"N": 100}}], "zero_point_energy_meV_per_atom": 108.7, "vibrational_free_energy_meV_per_atom": {"50 K": 108, "100 K": 105, "200 K": 91, "298 K": 70, "600 K": -20, "1000 K": -187}, "vibrational_entropy_J_per_K_mol_atoms": {"50 K": 3.5, "100 K": 9.4, "200 K": 17.2, "298 K": 22.5, "600 K": 34.5, "1000 K": 45.4}, "isochoric_heat_capacity_J_per_K_mol_atoms": {"50 K": 6.3, "100 K": 10.2, "200 K": 12.4, "298 K": 14.4, "600 K": 19.8, "1000 K": 22.7}, "isochoric_specific_heat_at_298_K_J_per_g_K": 0.79, "mean_on_site_force_constant_N_per_m": {"K": 34, "N": 579}, "rms_displacement_along_one_axis_at_298_K_Å": {"K": 0.166, "N": 0.188}, "rms_displacement_along_one_axis_at_0_K_Å": {"K": 0.067, "N": 0.079}, "rms_displacement_by_axis_at_298_K_Å": {"K": {"a": 0.174, "b": 0.151, "c": 0.172}, "N": {"a": 0.198, "b": 0.171, "c": 0.194}}}, "ground_state": {"method": "r²SCAN", "program": "dft", "energy_above_hull_meV_per_atom": 125, "magnetic_order": "none"}, "notes_on_the_results": {"notes": ["The optical frequencies at Γ are without the shift of the longitudinal modes, which takes none above the highest.", "The zone's boundary is listed only where a wave doubles the cell. The softest mode there has 68% of its kinetic energy on N and 32% on K, and moves the atoms mostly along b. N moves furthest."]}, "run_times": {"this_property": ["r²SCAN single point, 21 runs (24 atoms, 32 k-points): 19 to 27 s each on 4 vCPUs (AMD EPYC), summing to 8.3 min.", "r²SCAN single point, 66 runs (48 atoms, 16 k-points): 9 to 21 s each on 16 vCPUs, summing to 15 min.", "r²SCAN DFPT permittivity and Born charges with their ground state (24 atoms, 36 k-points, further k-points of its own for the field's response): 11 s on 16 vCPUs (AMD EPYC).", "phonopy, phonon spectrum and thermal properties from given force constants (24 atoms): 4 s on 4 vCPUs (AMD EPYC).", "phonopy, phonon density of states from given force constants (24 atoms): 2 s on 4 vCPUs (AMD EPYC).", "phonopy, phonon dispersion from given force constants (24 atoms): 1 s on 4 vCPUs (AMD EPYC).", "Together these used 4.6 vCPU-hours."]}}